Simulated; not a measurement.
{"material": "amorphous SiO₂/largely crystalline HfO₂ with an oxide layer of 50% Ga and 50% Li", "family": "dipole layers between amorphous silica and largely crystalline hafnia", "design": {"dopant": "Li", "codopant": "Ga", "share": 50}, "added_cations_1e14_per_cm2": {"Ga": 3.63, "Li": 3.63}, "method": "Learned potentials made this structure. NEP89 quenched the two films, and PET-MAD relaxed them, and then, with every mass set to 25 u, melted the middle of the stack at 5000 K, held it at 3200 K for 4.5 ps, cooled it to 1400 K in 9 ps and then to 100 K, and relaxed it. r²SCAN at 500 eV (PAW, Γ point, dipole correction) then relaxed it for up to 12 steps, towards 0.12 eV/Å. Atoms tagged 0 stayed where the potentials put them, and those tagged 2 moved as one body. The undoped stacks' and crystalline oxides' values were calculated beforehand in the DFT code, with the same PAW files. A threshold shift is the vacuum step of a blank, which is the same stack with a layer of HfO₂, less this stack's.", "check_against_measurements": "This method missed its check: for six elements, differences between mean shifts were 0.32 V off, where 0.25 was allowed and predicting no change gives 0.44. That supports a large change's direction, and not its size. The other quantities are unchecked. No measured shift was compared for Ga. No measured shift was compared for Li.", "limits": "There is no silicon channel, gate metal or fixed charge, and the layer was put at the interface by hand. The potentials have no explicit long-range electrostatics. PET-MAD's energies favour large dipoles more than r²SCAN's do, so it probably exaggerates differences between layers. The slab's free faces can set its gap. The melt's height is fixed by an assumed volume for each oxide, which the added thickness mostly repeats.", "note": "This is one small glass. Its step scatters from glass to glass by 0.6 to 1.2 V, depending on the layer, so only the mean of many is a prediction. A state's shares are as the DFT code divides it among the atoms, and another division would give other shares.", "zero_of_the_shifts": "The blank only adds HfO₂ to HfO₂, which should shift nothing, yet its vacuum step lies 0.26 ± 0.05 V from that of the stack with no layer, for an unknown cause. So the zero of these shifts is unsure by about that much, and those from the blank were mostly more negative than the measured ones.", "threshold_shift_of_all_cells_V": {"mean": -0.603, "standard_error": 0.082, "cells": 127, "mean_from_the_stack_with_no_layer": -0.336}, "r2SCAN": {"vacuum_step_hafnia_less_silica_eV": -0.563, "slab_gap_eV": 3.912, "highest_filled_state_shares": {"O": 0.94, "Si": 0.0, "Hf": 0.03, "Li": 0.01, "Ga": 0.02}, "lowest_empty_state_shares": {"O": 0.52, "Si": 0.03, "Hf": 0.34, "Li": 0.01, "Ga": 0.1}, "threshold_shift_V": -0.93, "largest_force_left_eV_per_angstrom": 0.082, "dopants": {"Ga": {"effective_coordination_number": 4.03, "oxygen_bond_angstrom": 1.853, "share_of_its_oxygens_on_Si": 0.14, "share_of_its_oxygens_on_Hf": 0.71}, "Li": {"effective_coordination_number": 3.56, "oxygen_bond_angstrom": 1.992, "share_of_its_oxygens_on_Si": 0.33, "share_of_its_oxygens_on_Hf": 0.73}}, "Si_O_Si_bridges": 45, "oxygens_on_one_Si": 6, "O_O_bonds": 0}, "HSE06_on_that_structure": {"vacuum_step_hafnia_less_silica_eV": -0.647, "slab_gap_eV": 5.002}, "structure_from_the_learned_potentials": {"cell_angstrom": [10.5, 10.5, 28.0], "elements": "O Si Si O O Si Si O O Si O O Si O O O O O Si O O O O O O O O O Si O O Si O O O Si Si O O O Si O O O Si O O Si O O Si Si Si O Si O O O O Si O O Si Si Si O Si Si O O O O Hf Hf O Hf Hf O O O Hf Hf O O O O O O O O O O Hf O O O Hf Hf Hf O O O O O O Hf O Hf O O O O O O O O O Hf Hf Hf O O O Hf O O O Hf O O Hf Hf Hf O O Hf O O Hf O O Hf O Hf Li Ga O O Ga O Li O Ga Li Li O O O Ga O", "tags": "1000101111101001001100001010101011101111000010000101110001101010001001101211121122121222121222211212211122211212112222212111111212112122221111221111111111111111", "positions_angstrom": [[10.493, 0.262, 9.921], [2.773, 7.508, 6.222], [5.548, 6.995, 7.026], [3.584, 1.217, 7.967], [2.376, 1.449, 10.212], [3.217, 6.475, 8.732], [10.278, 4.474, 10.549], [4.382, 3.159, 12.956], [4.124, 10.118, 10.374], [4.607, 9.847, 11.947], [8.153, 2.541, 9.375], [2.497, 7.604, 7.821], [4.084, 1.827, 13.862], [8.548, 8.969, 6.064], [0.393, 4.509, 6.8], [10.108, 0.979, 14.934], [6.854, 7.806, 7.538], [10.115, 5.268, 9.164], [3.783, 1.025, 9.574], [4.158, 8.413, 12.583], [9.142, 8.653, 8.634], [6.147, 5.694, 6.264], [2.276, 0.732, 5.834], [8.913, 0.657, 7.601], [1.926, 3.763, 12.651], [10.33, 0.14, 5.457], [0.679, 1.169, 12.222], [8.212, 4.478, 7.508], [0.837, 1.476, 10.646], [4.796, 1.503, 5.684], [8.888, 4.177, 11.326], [2.027, 4.667, 6.754], [2.755, 6.775, 10.239], [8.712, 10.394, 12.361], [5.001, 2.042, 9.909], [0.05, 9.358, 9.055], [5.162, 3.651, 9.709], [4.06, 0.527, 12.903], [6.206, 9.939, 11.97], [1.742, 7.562, 12.522], [6.69, 4.342, 6.965], [7.545, 0.778, 5.341], [4.416, 7.71, 6.07], [2.776, 3.269, 6.344], [7.449, 0.348, 11.501], [5.593, 3.934, 8.107], [2.401, 5.958, 5.786], [9.656, 5.201, 7.616], [9.346, 6.672, 7.005], [0.404, 3.01, 10.279], [8.824, 0.057, 6.069], [3.41, 4.211, 12.164], [1.367, 7.082, 11.006], [0.615, 8.285, 10.203], [1.202, 10.078, 6.162], [2.55, 5.073, 8.242], [4.798, 6.534, 8.386], [0.522, 5.705, 11.366], [3.854, 4.22, 10.536], [6.364, 1.635, 6.098], [6.436, 4.159, 10.568], [6.475, 1.238, 7.68], [7.705, 3.198, 10.81], [3.366, 1.736, 6.451], [7.773, 1.135, 8.663], [0.888, 9.844, 7.752], [3.247, 7.194, 13.173], [8.456, 7.984, 7.33], [6.737, 3.186, 5.853], [3.724, 5.746, 12.622], [7.549, 0.108, 9.886], [1.851, 8.677, 5.568], [4.718, 3.682, 18.58], [4.796, 2.428, 22.234], [1.115, 10.14, 16.885], [8.442, 3.743, 18.471], [1.102, 8.911, 18.593], [3.045, 1.279, 22.658], [4.503, 10.361, 16.719], [6.594, 10.143, 18.832], [3.043, 10.345, 21.13], [6.548, 10.344, 21.129], [10.035, 3.683, 14.057], [4.795, 3.681, 20.652], [5.2, 1.918, 15.038], [6.548, 8.971, 22.599], [10.046, 8.97, 22.61], [8.306, 8.933, 20.647], [1.321, 2.198, 16.925], [3.043, 6.532, 22.659], [6.505, 4.675, 18.944], [4.796, 0.956, 20.843], [10.043, 5.09, 21.135], [8.295, 6.209, 20.839], [6.546, 1.279, 22.657], [3.264, 2.296, 18.478], [6.392, 6.298, 17.041], [4.795, 7.678, 22.23], [3.045, 6.216, 16.627], [1.287, 8.932, 20.647], [8.298, 3.683, 20.65], [10.086, 10.214, 18.98], [1.585, 7.472, 17.228], [7.074, 0.131, 14.972], [1.294, 0.96, 20.841], [3.042, 5.092, 21.137], [4.794, 6.206, 20.844], [1.36, 3.526, 18.461], [6.18, 2.486, 17.441], [6.547, 3.72, 22.605], [8.874, 2.9, 16.625], [8.297, 0.959, 20.838], [9.75, 6.011, 15.214], [6.985, 7.512, 18.432], [1.294, 3.681, 20.654], [3.041, 8.972, 22.598], [6.545, 6.531, 22.657], [8.297, 2.426, 22.232], [6.545, 5.092, 21.134], [10.033, 1.156, 17.133], [4.796, 8.931, 20.647], [9.379, 8.118, 16.793], [10.089, 7.559, 19.026], [0.853, 2.257, 13.867], [2.778, 10.088, 18.936], [4.67, 4.637, 16.658], [10.037, 2.392, 18.774], [8.297, 7.678, 22.23], [10.15, 4.854, 18.977], [10.041, 3.718, 22.608], [8.345, 8.943, 18.511], [6.371, 0.504, 16.789], [1.292, 7.679, 22.231], [3.077, 4.857, 18.945], [10.042, 6.527, 22.659], [10.046, 10.34, 21.132], [10.045, 1.275, 22.659], [1.293, 6.207, 20.843], [2.837, 0.712, 17.26], [8.372, 5.397, 17.305], [7.314, 1.966, 11.779], [10.249, 6.312, 17.43], [3.045, 3.721, 22.61], [1.294, 2.425, 22.236], [0.367, 5.303, 13.515], [8.684, 10.428, 14.247], [7.036, 4.589, 15.17], [9.593, 8.778, 14.167], [8.657, 7.55, 15.14], [3.065, 6.986, 14.772], [10.298, 9.43, 12.416], [8.37, 0.028, 17.139], [8.854, 4.3, 15.316], [5.222, 8.57, 18.765], [0.386, 8.916, 15.626], [1.34, 4.944, 16.972], [2.667, 1.79, 14.663], [4.54, 7.119, 17.455], [5.841, 3.424, 15.749], [6.914, 7.358, 15.509]]}, "structure_after_r2SCAN": {"cell_angstrom": [10.5, 10.5, 28.0], "elements": "O Si Si O O Si Si O O Si O O Si O O O O O Si O O O O O O O O O Si O O Si O O O Si Si O O O Si O O O Si O O Si O O Si Si Si O Si O O O O Si O O Si Si Si O Si Si O O O O Hf Hf O Hf Hf O O O Hf Hf O O O O O O O O O O Hf O O O Hf Hf Hf O O O O O O Hf O Hf O O O O O O O O O Hf Hf Hf O O O Hf O O O Hf O O Hf Hf Hf O O Hf O O Hf O O Hf O Hf Li Ga O O Ga O Li O Ga Li Li O O O Ga O", "tags": "1000101111101001001100001010101011101111000010000101110001101010001001101211121122121222121222211212211122211212112222212111111212112122221111221111111111111111", "positions_angstrom": [[10.624, 0.253, 9.98], [2.773, 7.508, 6.222], [5.548, 6.995, 7.026], [3.584, 1.217, 7.967], [2.488, 1.46, 10.212], [3.217, 6.475, 8.732], [10.316, 4.476, 10.553], [4.716, 3.338, 12.771], [4.326, 10.145, 10.249], [4.824, 9.909, 11.812], [8.187, 2.535, 9.364], [2.497, 7.604, 7.821], [4.57, 1.974, 13.65], [8.548, 8.969, 6.064], [0.393, 4.509, 6.8], [10.471, 1.096, 14.764], [6.854, 7.806, 7.538], [10.115, 5.268, 9.164], [3.878, 1.058, 9.549], [4.227, 8.558, 12.434], [9.142, 8.653, 8.634], [6.147, 5.694, 6.264], [2.276, 0.732, 5.834], [8.913, 0.657, 7.601], [2.234, 3.93, 12.677], [10.33, 0.14, 5.457], [0.958, 1.289, 12.277], [8.212, 4.478, 7.508], [0.967, 1.516, 10.686], [4.796, 1.503, 5.684], [8.939, 4.139, 11.331], [2.027, 4.667, 6.754], [2.771, 6.791, 10.226], [8.942, 10.667, 12.144], [5.062, 2.1, 9.893], [0.05, 9.358, 9.055], [5.227, 3.699, 9.691], [4.407, 0.711, 12.668], [6.422, 9.84, 11.929], [1.882, 7.5, 12.506], [6.69, 4.342, 6.965], [7.545, 0.778, 5.341], [4.416, 7.71, 6.07], [2.776, 3.269, 6.344], [7.54, 0.392, 11.455], [5.593, 3.934, 8.107], [2.401, 5.958, 5.786], [9.656, 5.201, 7.616], [9.346, 6.672, 7.005], [0.497, 3.033, 10.285], [8.824, 0.057, 6.069], [3.667, 4.369, 12.088], [1.398, 7.087, 11.012], [0.626, 8.282, 10.207], [1.202, 10.078, 6.162], [2.55, 5.073, 8.242], [4.798, 6.534, 8.386], [0.563, 5.708, 11.353], [3.932, 4.331, 10.442], [6.364, 1.635, 6.098], [6.516, 4.224, 10.51], [6.475, 1.238, 7.68], [7.732, 3.211, 10.792], [3.366, 1.736, 6.451], [7.773, 1.135, 8.663], [0.888, 9.844, 7.752], [3.447, 7.291, 13.055], [8.456, 7.984, 7.33], [6.737, 3.186, 5.853], [4.033, 5.895, 12.488], [7.568, 0.095, 9.847], [1.851, 8.677, 5.568], [5.215, 3.982, 18.22], [5.316, 2.837, 21.853], [1.624, 10.483, 16.525], [8.971, 4.141, 18.16], [1.651, 9.311, 18.234], [3.565, 1.689, 22.277], [4.927, 10.627, 16.356], [7.066, 10.461, 18.494], [3.563, 10.755, 20.75], [7.068, 10.753, 20.748], [10.42, 3.812, 13.946], [5.316, 4.09, 20.272], [5.818, 2.121, 14.668], [7.068, 9.38, 22.218], [10.566, 9.38, 22.23], [8.827, 9.342, 20.267], [1.623, 2.588, 16.369], [3.564, 6.942, 22.279], [7.019, 5.003, 18.527], [5.316, 1.366, 20.462], [10.563, 5.5, 20.754], [8.815, 6.618, 20.459], [7.067, 1.688, 22.276], [3.634, 2.714, 17.991], [6.918, 6.587, 16.6], [5.315, 8.088, 21.85], [3.58, 6.456, 16.506], [1.808, 9.342, 20.267], [8.818, 4.092, 20.27], [10.593, 10.615, 18.61], [2.185, 7.742, 17.119], [7.44, 0.185, 14.704], [1.815, 1.369, 20.461], [3.562, 5.501, 20.757], [5.314, 6.615, 20.464], [1.826, 3.87, 18.054], [6.476, 2.713, 17.12], [7.067, 4.13, 22.224], [9.165, 3.128, 16.398], [8.818, 1.369, 20.458], [10.277, 6.268, 14.85], [7.568, 7.812, 17.982], [1.815, 4.091, 20.274], [3.562, 9.381, 22.218], [7.066, 6.94, 22.277], [8.818, 2.836, 21.852], [7.066, 5.502, 20.754], [10.44, 1.451, 16.9], [5.317, 9.34, 20.267], [9.957, 8.472, 16.363], [10.567, 7.973, 18.653], [1.278, 2.439, 13.94], [3.27, 10.54, 18.559], [5.132, 4.907, 16.303], [10.582, 2.789, 18.462], [8.817, 8.088, 21.85], [10.672, 5.266, 18.62], [10.561, 4.128, 22.228], [8.874, 9.245, 18.141], [6.788, 0.744, 16.487], [1.812, 8.089, 21.851], [3.597, 5.264, 18.525], [10.562, 6.936, 22.279], [10.566, 10.75, 20.752], [10.566, 1.685, 22.279], [1.813, 6.616, 20.463], [3.302, 1.091, 16.778], [8.938, 5.712, 16.903], [7.23, 1.989, 11.723], [10.804, 6.703, 17.065], [3.566, 4.131, 22.229], [1.815, 2.835, 21.856], [0.836, 5.412, 13.402], [9.059, 10.622, 14.009], [7.461, 4.891, 14.933], [10.064, 9.046, 13.738], [9.22, 7.799, 14.739], [3.418, 7.16, 14.642], [10.556, 9.765, 12.04], [8.814, 0.319, 16.806], [9.277, 4.614, 15.117], [5.786, 8.834, 18.422], [0.747, 9.516, 15.169], [1.793, 5.253, 16.587], [3.237, 1.888, 14.587], [5.14, 7.43, 17.115], [6.286, 3.672, 15.433], [7.475, 7.613, 15.075]]}, "run_times": ["melt and quench of 2 cells with the learned potential PET-MAD, 64 runs (160 atoms): 3,092 to 6,317 s each on 4 vCPUs (AMD EPYC, Intel Xeon).", "r²SCAN relaxation, 128 runs (160 atoms): 94 to 675 s each on 16 vCPUs (AMD EPYC, Intel Xeon).", "HSE06 single point, 4 runs (160 atoms): 408 to 799 s each on 16 vCPUs (AMD EPYC, Intel Xeon)."]}